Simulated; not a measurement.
{"formula": "Mg4Se3S", "space_group": "Pm-3m", "property": "effective masses", "method": {"name": "r²SCAN without spin–orbit coupling or phonons, as the bare bands' conductivity masses, averaged over each edge's carriers at 300 K", "program": "The DFT code and BoltzTraP2 26.3.1", "known_error": "In our tests against HSE06 with spin–orbit coupling, r²SCAN's mean masses were 8% off for the electrons of 12 semiconductors and 13% off for the holes of nine, which were mostly too light."}, "notes": ["The distance to the next band is the least at one k-point, among the states within 0.1 eV of the edge.", "Spin–orbit coupling splits a degenerate valence top, and in our tests on nine cubic crystals made the holes' density-of-states mass 1.8 times lighter.", "The remaining notes are on the crystal's structure and ground state.", "The gap in r²SCAN is typically 20 to 30% too narrow, by our tests."], "caution": "The crystal's structure or ground state is in some doubt; see the notes after the results.", "structure": {"cell": {"a": 5.41}, "sites": [["Mg", "1a", 0, 0, 0], ["Mg", "3c", 0, 0.5, 0.5], ["Se", "3d", 0.5, 0, 0], ["S", "1b", 0.5, 0.5, 0.5]], "relaxed_in": "r²SCAN", "starting_structure": "a calculated one from the Alexandria database"}, "values": {"electron_mass_mₑ": 0.33, "electron_density_of_states_mass_mₑ": 0.32, "effective_density_of_conduction_states_at_300_K_per_cm3": 4.5e+18, "conduction_bottom_at": "Γ", "distance_to_the_next_conduction_band_eV": 0.15, "hole_mass_mₑ": 0.88, "hole_density_of_states_mass_mₑ": 3.6, "effective_density_of_valence_states_at_300_K_per_cm3": 1.7e+20, "valence_top_at": "Γ", "distance_to_the_next_valence_band_eV": 0.0}, "ground_state": {"method": "r²SCAN", "program": "dft", "energy_above_hull_meV_per_atom": 24, "magnetic_order": "none"}, "notes_on_the_results": {"notes": ["Three bands meet at the valence top.", "The remaining notes are on the crystal's structure and ground state.", "Another structure of this formula, one from Alexandria in space group Pmn2_1, lies 16 meV per atom below the crystal."]}, "run_times": {"this_property": ["r²SCAN single point with band energies, 3 runs (8 atoms, 54 k-points): from 4 s (bands at 1 k-point) to 9 s (bands at 121 k-points) on 4 vCPUs (AMD EPYC), summing to 21 s.", "r²SCAN single point with band energies, 4 runs (8 atoms, 54 k-points): from 5 s (bands at 320 k-points) to 8 s (bands at 204 k-points) on 16 vCPUs (AMD EPYC), summing to 24 s.", "BoltzTraP2, band interpolation and Boltzmann transport (8 atoms, 6 bands, 575 irreducible k-points): 20 s on 4 vCPUs (AMD EPYC).", "Together these used 9.1 vCPU-minutes."]}}